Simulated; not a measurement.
{"formula": "Lu2SiO5", "space_group": "C2/c", "property": "dielectric response", "method": {"name": "r²SCAN perturbation theory, at 0 K", "program": "dft", "known_error": "In our tests against measurements, in r²SCAN, electronic permittivities of main-group and closed-shell compounds were typically 4% too high (65 crystals), and static ones under 20 were 4% off (85, mostly measured at room temperature)."}, "notes": ["The indices and the reflectance, at normal incidence, hold well below the gap and above the vibrations, and the polarisability is by Clausius and Mossotti's relation. A single permittivity is a mean over directions, and the single index and the reflectance follow from the mean electronic permittivity. The principal indices are listed lowest first, and the birefringence is their spread.", "Tensors have x along a and y in the plane of a and b, and a Born tensor is that of the atom at its site's listed position, with a row for each direction of the field. An element's sites are numbered in the structure's order.", "The listed frequencies are harmonic, at Γ and transverse, with each degenerate set given once. Stability away from Γ wasn't calculated.", "The remaining notes are on the crystal's structure and ground state.", "The gap in r²SCAN is typically 20 to 30% too narrow, by our tests."], "values": {"static_permittivity": 10.8, "electronic_permittivity": 3.36, "ionic_permittivity": 7.43, "refractive_index": 1.83, "principal_refractive_indices": [1.823, 1.825, 1.849], "birefringence": 0.026, "reflectance_below_the_gap": 0.086, "electronic_polarisability_Å3_per_formula_unit": 10.8, "static_permittivity_tensor": [[9.46, 0, 0.22], [0, 10.7, 0], [0.22, 0, 12.2]], "electronic_permittivity_tensor": [[3.34, 0, -0.03], [0, 3.32, 0], [-0.03, 0, 3.41]], "born_charges_e": [{"site": "Lu1", "mean": 3.64, "tensor": [[3.35, -0.12, -0.22], [-0.13, 3.73, -0.02], [-0.23, -0.03, 3.85]]}, {"site": "Lu2", "mean": 3.69, "tensor": [[3.77, 0.46, -0.02], [0.42, 3.54, 0.13], [0.1, 0.13, 3.75]]}, {"site": "Si", "mean": 3.27, "tensor": [[3.48, 0.12, 0.27], [0.08, 3.2, 0.11], [0.14, 0.04, 3.14]]}, {"site": "O1", "mean": -2.32, "tensor": [[-2.72, 0.2, 0.43], [0.24, -1.97, 0.01], [0.44, 0.07, -2.29]]}, {"site": "O2", "mean": -2.03, "tensor": [[-1.45, -0.28, -0.37], [-0.27, -2.29, 0.36], [-0.39, 0.25, -2.35]]}, {"site": "O3", "mean": -2.11, "tensor": [[-2.03, -0.4, 0.2], [-0.43, -2.5, 0.12], [0.23, 0.14, -1.82]]}, {"site": "O4", "mean": -2.07, "tensor": [[-2.92, 0.25, 0], [0.29, -1.37, 0.18], [-0.05, 0.17, -1.92]]}, {"site": "O5", "mean": -2.06, "tensor": [[-1.48, -0.22, -0.29], [-0.21, -2.34, 0.25], [-0.24, 0.26, -2.36]]}], "infrared_active_frequencies_cm-1": [56, 83, 87, 93, 113, 113, 154, 156, 169, 169, 190, 201, 211, 218, 230, 247, 249, 282, 299, 301, 309, 344, 350, 380, 383, 415, 428, 441, 471, 517, 523, 523, 543, 543, 567, 577, 610, 879, 882, 887, 896, 915, 926, 964, 973], "permittivity_that_each_adds": [0.12, 0.16, 0.04, 0.0, 0.06, 0.0, 0.24, 0.46, 0.01, 0.17, 0.35, 1.3, 0.39, 0.32, 0.36, 0.35, 0.22, 0.1, 0.14, 0.45, 0.37, 0.2, 0.13, 0.17, 0.0, 0.04, 0.02, 0.07, 0.08, 0.07, 0.16, 0.01, 0.09, 0.02, 0.04, 0.18, 0.05, 0.0, 0.06, 0.0, 0.11, 0.1, 0.06, 0.0, 0.15], "other_optical_frequencies_cm-1": [73, 78, 89, 91, 115, 120, 125, 134, 142, 147, 152, 155, 173, 190, 198, 214, 218, 228, 264, 267, 314, 317, 326, 343, 357, 373, 376, 402, 409, 411, 427, 436, 518, 526, 541, 554, 558, 572, 589, 624, 879, 888, 913, 914, 957, 969, 984, 1005], "highest_polar_longitudinal_frequency_cm-1": 1054}, "measured": ["Measured: refractive index 1.82 (mean index).", "Measured: refractive index 1.82 (298 K, Ce-activated).", "Measured: refractive index 1.82."], "structure": {"cell": {"a": 14.257, "b": 6.641, "c": 10.224, "beta": 122.17}, "sites": [["Lu", "8f", 0.0371, 0.2438, 0.4674], ["Lu", "8f", 0.1408, 0.1225, 0.8371], ["Si", "8f", 0.1823, 0.4077, 0.3067], ["O", "8f", 0.0178, 0.0969, 0.8977], ["O", "8f", 0.0888, 0.4919, 0.1368], ["O", "8f", 0.1203, 0.2108, 0.3249], ["O", "8f", 0.2018, 0.15, 0.6769], ["O", "8f", 0.202, 0.4282, 0.9367]], "relaxed_in": "r²SCAN", "starting_structure": "a measured one from the Crystallography Open Database"}, "ground_state": {"method": "r²SCAN", "program": "dft", "energy_above_hull_meV_per_atom": 0, "magnetic_order": "none"}, "notes_on_the_results": {"notes": ["Of the 7.43 that the ions add to the mean permittivity, 1.30 comes from the vibration at 201 cm⁻¹ (kinetic energy 74% O, 15% Lu and 11% Si). The lowest vibration that adds 0.1 or more is at 56 cm⁻¹ (78% Lu and 19% O), and adds 0.12. The polar vibrations' mean frequency, weighted by what each adds and taken over inverse squares, is 193 cm⁻¹.", "The lowest optical vibration's kinetic energy is 78% Lu and 19% O, and the highest one's 60% O and 40% Si.", "The structure's symmetry forbids piezoelectricity.", "The remaining notes are on the crystal's structure and ground state.", "An estimate puts this formula's other structure higher. It rests on a stored DFT result in the DFT code's r²SCAN."]}, "run_times": {"this_property": ["r²SCAN DFPT Γ-point phonons, permittivity and Born charges with their ground state (32 atoms, 30 k-points): 32 min on 16 vCPUs (AMD EPYC)."]}}